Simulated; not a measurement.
{"formula": "C2H8Cl2CuN4", "space_group": "C2/c", "property": "orbital make-up of the electronic states", "method": {"name": "r²SCAN+rVV10, with Löwdin's projections of the states", "program": "our DFT code", "known_error": "In our tests on 61 crystals, our DFT code and VASP agreed within 0.05 eV on a centre and 1 point on a share nine times in ten, but another choice of orbitals often changes a share by 10 to 60% of itself, and typically moves a centre by 0.1 eV, or by 0.3 for an early metal's d and 0.7 for a metal's p."}, "notes": ["Our DFT code projects the states on free atoms' orbitals, made orthogonal by Löwdin's method, and our own script averages over energy, so counts and shares are approximate.", "A shell's centre is the mean energy of the middle 80% of its filled states, over all its element's atoms, and its marks are the means around their 10% and 90% points. Its count includes its share of the bonds, so a formally empty shell has one too.", "What a shell has below the lowest energy that is counted, as in the 2s bands of N, O and F, is left out, so its count can be short.", "Energies are from the valence-band top, and states are counted down to −12 eV. A shell may have gaps between its marks, so its centre is a mean and needn't be a level. Weight in a distant band can pull a mark far out, and the centre too.", "The shares of the highest filled and the lowest empty state are means over any states that are degenerate with them. Those within 0.3 eV can differ, since a flatter band nearby can outweigh that state.", "The rest of the states lies in shells that aren't named, such as most elements' outer s, or in no orbital, as between the atoms. Most metals' empty p shells aren't projected on, so their neighbours' counts and shares take in part of that weight.", "The remaining notes are on the crystal's structure and ground state.", "r²SCAN makes azides too stable beside N₂. So an azide can seem stable though the real one would release energy by giving off N₂.", "r²SCAN binds monovalent Cu in halides too weakly against divalent Cu and the metal, by 0.3 to 0.5 eV for each Cu atom in our tests against measurement. So it makes the real CuCl, CuBr and CuI unstable, and halides with less Cu too stable.", "Without a U, the gap in r²SCAN+rVV10 of a compound with moments on an open d shell can be several times too narrow.", "r²SCAN+rVV10 can choose the wrong magnetic order, or give one to a crystal that really has none."], "values": {"filled_shells": {"Cu 3d": {"electrons_per_atom": 9.4, "centre_eV": -2.01, "lower_mark_eV": -3.7, "upper_mark_eV": -0.5}, "C 2p": {"electrons_per_atom": 3.1, "centre_eV": -5.24, "lower_mark_eV": -8.0, "upper_mark_eV": -4.1}, "N 2p": {"electrons_per_atom": 3.2, "centre_eV": -5.53, "lower_mark_eV": -8.8, "upper_mark_eV": -0.6}, "H 1s": {"electrons_per_atom": 0.6, "centre_eV": -5.44, "lower_mark_eV": -9.2, "upper_mark_eV": -4.1}, "Cl 3p": {"electrons_per_atom": 5.6, "centre_eV": -2.04, "lower_mark_eV": -3.7, "upper_mark_eV": -0.8}}, "shares_within_0.3_eV_of_the_valence_band_top_percent": {"N 2p": 40, "Cu 3d": 31, "Cl 3p": 24, "the rest": 4}, "shares_within_0.3_eV_of_the_conduction_band_bottom_percent": {"Cu 3d": 49, "N 2p": 25, "Cl 3p": 21, "the rest": 5}, "shares_of_the_highest_filled_state_percent": {"Cl 3p": 35, "Cu 3d": 32, "N 2p": 26, "the rest": 6}, "shares_of_the_lowest_empty_state_percent": {"Cu 3d": 50, "N 2p": 24, "Cl 3p": 21, "the rest": 5}}, "structure": {"cell": {"a": 14.855, "b": 10.998, "c": 10.571, "beta": 120.42}, "sites": [["Cu", "8f", 0.0349, 0.1067, 0.4346], ["C", "8f", 0.1516, 0.4791, 0.8155], ["C", "8f", 0.235, 0.3637, 0.2401], ["N", "8f", 0.0425, 0.0746, 0.9604], ["N", "8f", 0.0827, 0.148, 0.9189], ["N", "8f", 0.1212, 0.2165, 0.8801], ["N", "8f", 0.1752, 0.3902, 0.3142], ["H", "8f", 0.1051, 0.469, 0.8678], ["H", "8f", 0.1088, 0.4455, 0.7033], ["H", "8f", 0.1063, 0.3419, 0.2621], ["H", "8f", 0.1871, 0.3881, 0.1249], ["H", "8f", 0.1938, 0.0822, 0.7096], ["H", "8f", 0.2248, 0.4299, 0.8777], ["H", "8f", 0.2159, 0.3598, 0.4208], ["H", "8f", 0.2538, 0.2674, 0.2516], ["Cl", "8f", 0.0385, 0.31, 0.4629], ["Cl", "8f", 0.1441, 0.1049, 0.3439]], "relaxed_in": "r²SCAN+rVV10", "starting_structure": "a measured one from the Crystallography Open Database"}, "ground_state": {"method": "r²SCAN+rVV10", "program": "our DFT code", "energy_above_hull_meV_per_atom": 278, "magnetic_order": "antiferromagnetic"}, "notes_on_the_results": {"notes": ["The remaining notes are on the crystal's structure and ground state.", "Its volume ends 6% smaller than in the measured structure from which it began. The calculation leaves out thermal and zero-point expansion."]}, "run_times": {"this_property": ["Our DFT code, r²SCAN+rVV10 single point with density of states (68 atoms, 3×3×3 k-mesh, 294-point k-mesh for the density of states, spin-polarised): 12 min on 16 vCPUs (AMD EPYC)."]}}